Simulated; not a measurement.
{"formula": "ZnGeAs2", "space_group": "I-42d", "property": "point defect", "of": {"defect": "interstitial H"}, "method": {"name": "DD-RSH-CAM supercell at one k-point, with the atoms held where r²SCAN left them after a search in PBEsol, and corrected for its size", "program": "VASP 6.6.1, with our DFT code for the band gap and the permittivities, and pydefect 0.10.1 for the correction", "known_error": "Hydrogen's levels were 0.13 eV from measured ones on average in eight semiconductors."}, "notes": ["Charges from +1 to −1 were calculated, in a supercell of 48 atoms whose images lie 10.6 Å apart. There, at one k-point, VASP relaxed ten defect structures with PBEsol, and then, with r²SCAN, the best at each charge that the defect held. A relaxation stops, often at its first step in the second functional, once it is predicted to gain under 4 meV more in the first or 8 meV in the second, and that gain is counted. One that runs out of steps may have up to 50 meV left. The size correction (after Kumagai and Oba) uses a static permittivity of 15.0 to 15.5 by axis.", "Only a few of its possible places were calculated, so a lower one may have been missed. Only the nearest neighbours are listed, so longer bonds may be left out."], "caution": "The crystal's structure or ground state is in some doubt; see the notes after the results.", "values": {"host_band_gap_eV": 1.17, "stable_charges": [1, -1], "transition_levels": [{"charges": "+1/-1", "above_valence_band_eV": 0.84, "below_conduction_band_eV": 0.33}]}, "structure": {"cell": {"a": 5.672, "c": 11.203}, "sites": [["Zn", "4a", 0, 0, 0], ["Ge", "4b", 0, 0, 0.5], ["As", "8d", 0.2509, 0.25, 0.125]], "relaxed_in": "r²SCAN", "starting_structure": "a measured one from the Crystallography Open Database"}, "ground_state": {"method": "r²SCAN", "program": "our DFT code", "energy_above_hull_meV_per_atom": 0, "magnetic_order": "none"}, "notes_on_the_results": {"notes": ["VASP then ran DD-RSH-CAM on three of the defect's structures and on the perfect cell, with the atoms held. Those are the states that were stable in r²SCAN or might become so, and the hybrid hasn't tested any other charge. The valence-band top is the perfect cell's highest level, moved by r²SCAN's step from its k-point to the true top, and the gap of 1.2 eV is DD-RSH-CAM's by our DFT code. DD-RSH-CAM's share of exact exchange falls from 100% at short range to 7% at long range, which is the inverse of the crystal's electronic permittivity, and is half way between at 0.4 Å.", "As the Fermi level rises through the gap, the defect's charge goes from +1 to −1. (+1/−1) lies 0.84 eV above the valence-band top and 0.33 eV below the conduction-band bottom. It takes more than one electron at once (negative U), and there the charge 0 lies 0.33 eV higher by a hydrogen-like estimate.", "Counting from the valence-band top, the study from r²SCAN's energies, in HSE06's gap of 1.0 eV, has (+1/−1) at 0.74 eV. That puts (+1/−1) 0.29 eV below HSE06's conduction-band bottom.", "At a charge of +1, it has 1 As at 1.54 Å. At a charge of −1, it has 1 Ge at 1.62 Å.", "The remaining notes are on the crystal's structure and ground state.", "Only estimates put some other structures of this formula higher, so one may still be lower. They rest partly on a stored DFT result in our DFT code's r²SCAN+rVV10, shifted by a fit to the scale of our DFT code's r²SCAN, and partly on a structure that a learned potential relaxed, and DFT didn't.", "At its size, the gap in r²SCAN is typically 20 to 40% too narrow, by our tests, and can be under half the real one."]}, "run_times": {"this_property": ["Our DFT code, r²SCAN DFPT permittivity and Born charges with their ground state (8 atoms, 200 k-points, 4,320-point k-mesh for the field's response in a reduced basis): 23 min on 32 vCPUs (Intel Xeon).", "Our DFT code, RPA@r²SCAN dielectric matrix at one q-point with its ground state (8 atoms, 4 k-points, 752 empty bands, 150 eV screening cutoff): 27 s on 16 vCPUs (Intel Xeon).", "Our DFT code, DD-RSH-CAM single point (8 atoms, 75 k-points): 22 s on 16 vCPUs (AMD EPYC).", "Our DFT code, DD-RSH-CAM's screened stand-in single point with band energies (8 atoms, 75 k-points, bands at 2 k-points): 39 s on 16 vCPUs (AMD EPYC).", "Our DFT code, r²SCAN single point (8 atoms, 75 k-points): 9 s on 4 vCPUs (AMD EPYC).", "Our DFT code, HSE06 single point with band energies (8 atoms, 75 k-points, bands at 2 k-points): 41 s on 16 vCPUs (AMD EPYC).", "Our DFT code, r²SCAN single point with band energies (8 atoms, 5×5×5 k-mesh, bands at 4 k-points): 22 s on 4 vCPUs (AMD EPYC).", "Our DFT code, r²SCAN DFPT Γ-point phonons, permittivity and Born charges with their ground state (8 atoms, 200 k-points, 4,320-point k-mesh for the field's response in a reduced basis): 29 min on 32 vCPUs (Intel Xeon).", "pydefect, finite-size charge corrections, 12 runs: 2 to 3 s each on 4 vCPUs (AMD EPYC), summing to 27 s.", "Its runs, timed or not, include those on the perfect crystal, and the semilocal search for the defect's structures."]}}